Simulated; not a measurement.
{"formula": "Cu2TeSe", "space_group": "R3m", "property": "band gap", "method": {"name": "HSE06, without phonons or spin–orbit coupling", "program": "dft", "known_error": "In our tests HSE06 closed several narrow gaps, of up to 0.3 eV, and an optical one of 0.75 eV. A zero can also be false where the real crystal has a lower symmetry."}, "notes": ["The calculation keeps the crystal's symmetry, so it could miss a gap that needs orbitals or charges to order, or atoms to pair."], "caution": "The crystal's structure or ground state is in some doubt; see the notes after the results.", "values": {"band_gap_eV": 0.0, "band_gap_with_spin_orbit_eV": null}, "structure": {"cell": {"a": 3.966, "c": 19.711}, "sites": [["Cu", "3a", 0, 0, 0], ["Cu", "3a", 0, 0, 0.4838], ["Te", "3a", 0, 0, 0.6133], ["Se", "3a", 0, 0, 0.1182]], "relaxed_in": "r²SCAN", "starting_structure": "a calculated one from the Alexandria database"}, "ground_state": {"method": "r²SCAN", "program": "dft", "energy_above_hull_meV_per_atom": 30, "band_gap_eV": 0.0, "band_gap_with_spin_orbit_eV": 0.0, "magnetic_order": "none"}, "notes_on_the_results": {"notes": ["HSE06 with spin–orbit coupling wasn't run, since so plain a metal would have no gap with it either.", "The remaining notes are on the crystal's structure and ground state.", "Another structure of this formula, one from Alexandria in space group I-42d, lies 5 meV per atom below the crystal."]}, "run_times": {"this_property": ["HSE06 single point with band energies (4 atoms, 196 k-points, bands at 5 k-points): 29 s on 16 vCPUs (AMD EPYC).", "HSE06 single point (4 atoms, 196 k-points): 13 s on 16 vCPUs (AMD EPYC).", "Together these used 11 vCPU-minutes."]}}